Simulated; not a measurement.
{"formula": "Rb4K3AgF8", "space_group": "R-3m", "property": "spin–orbit splittings at the band edges", "method": {"name": "r²SCAN with spin–orbit coupling", "program": "dft", "known_error": "In our tests on 11 semiconductors with no atom heavier than tellurium, r²SCAN's split-off energies were typically 5% under the measured ones (in Carrier and Wei, arXiv:cond-mat/0403409), while its gaps are usually too narrow, and its spin splittings have had only one test against measurement (Sakano et al., arXiv:1205.3005)."}, "notes": ["The bands, and so the gap, were made self-consistent with spin–orbit coupling, with no atom moved.", "The crystal has an inversion, which with time reversal keeps every level twofold, so no band's spins are split.", "Coordinates of k are in the reciprocal axes of the conventional cell.", "The remaining notes are on the crystal's structure and ground state.", "r²SCAN puts Cu's and Ag's filled d levels too high, so such a compound's gap is typically 1 to 2 eV too narrow, and can close."], "values": {"r²SCAN_gap_without_the_coupling_eV": 3.85, "r²SCAN_gap_with_the_coupling_eV": 3.78, "valence_top_at": "zone-boundary point k = (0, 0, 1.5)", "conduction_bottom_at": "Γ", "valence_spin_splitting_meV": 0, "valence_spin_splitting_coefficient_α_eV_Å": 0, "conduction_spin_splitting_meV": 0, "conduction_spin_splitting_coefficient_α_eV_Å": 0}, "structure": {"cell": {"a": 7.654, "c": 18.755}, "sites": [["Rb", "3a", 0, 0, 0], ["Rb", "9e", 0.5, 0, 0], ["K", "9d", 0.5, 0, 0.5], ["Ag", "3b", 0, 0, 0.5], ["F", "6c", 0, 0, 0.2447], ["F", "18h", 0.1629, 0.8371, 0.5763]], "relaxed_in": "r²SCAN", "starting_structure": "a calculated one from the Alexandria database"}, "ground_state": {"method": "r²SCAN", "program": "dft", "energy_above_hull_meV_per_atom": 27, "magnetic_order": "none"}, "notes_on_the_results": {"notes": ["Without the coupling, neither edge is a threefold level that lies clear of the other bands, so no split-off energy is given.", "The remaining notes are on the crystal's structure and ground state.", "The crystal's relaxation began in space group C2/m with 16 atoms in the primitive cell, and ended within 0.03 Å of the higher symmetry of space group R-3m."]}, "run_times": {"this_property": ["r²SCAN+SOC single point with band energies (16 atoms, 3×3×3 k-mesh, with a search for the band edges over many further k-points): 26 s on 16 vCPUs (Intel Xeon)."]}}